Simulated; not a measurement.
{"formula": "Hg3Tl6Se2S", "space_group": "C2/m", "property": "relaxed structure and formation energy", "method": {"name": "r²SCAN+rVV10", "program": "our DFT code"}, "notes": ["A learned potential took the relaxation's first steps, and DFT finished it. No distortion of lower symmetry was looked for, except any that an order of spins or orbitals brings, so the crystal may be unstable against one.", "The values with spin–orbit coupling rest on a further run, with no atom moved. All the others leave it out. In our tests on six compounds, our DFT code and VASP differed by 0.01 eV per atom on average in the coupling's effect on the formation energy.", "The hull is built from a list of measured and predicted phases of these elements, in the same method. Most of those were relaxed by a learned potential and then loosely by DFT, which in a few left the potential's cell as it was.", "Without spin–orbit coupling, which lowers free atoms of Tl, Pb, Bi and Po, the cohesive energy is too high.", "The states at the Fermi level are averaged over about 0.1 eV.", "A label such as Hg1 counts that element's sites, in the structure's order.", "Our list of phases has no other structure of this formula, so none was compared."], "caution": "Some of these results are doubtful; see the notes after them.", "values": {"formation_energy_eV_per_atom": -0.269, "energy_above_hull_meV_per_atom": 48, "cohesive_energy_eV_per_atom": 2.34, "band_gap_eV": 0.0, "states_at_fermi_level_per_eV_per_atom": 0.04, "unenhanced_sommerfeld_coefficient_mJ_per_K2_per_mol_of_atoms": 0.1, "density_g_per_cm3": 9.38, "volume_Å3_per_atom": 29.77, "magnetic_order": "none", "formation_energy_with_spin_orbit_eV_per_atom": -0.212, "band_gap_with_spin_orbit_eV": 0.0, "states_at_fermi_level_with_spin_orbit_per_eV_per_atom": 0.06, "dimensions_of_bonding": 3, "is_polar": false, "nearest_neighbours_Å": {"Tl–S": 2.96, "Tl–Se": 3.07, "Hg–Tl": 3.18}, "neighbours": {"Hg1": "6 Tl (4 at 3.18 and 2 at 3.25 Å) [octahedron, angles 86 to 94°]", "Hg2": "6 Tl (2 at 3.18, 2 at 3.20 and 2 at 3.22 Å) [octahedron, angles 83 to 94°]", "Tl1": "1 S at 2.98 Å, 2 Se at 3.07 Å and 3 Hg (2 at 3.22 and 1 at 3.25 Å)", "Tl2": "1 S at 2.96 Å, 2 Se at 3.07 and 3.08 Å and 3 Hg (2 at 3.18 and 1 at 3.20 Å)", "Se": "6 Tl (4 at 3.07 and 2 at 3.08 Å) [SeTl₆ octahedron, angles 78 to 100°]", "S": "6 Tl (4 at 2.96 and 2 at 2.98 Å) [STl₆ octahedron, angles 82 to 98°]"}, "shortest_distances_of_other_pairs_Å": {"Tl–Tl": 3.87}, "lowest_mixture_of_other_formulas": [{"formula": "Tl2Se", "space_group": "P3", "share_of_atoms": 0.5, "formation_energy_eV_per_atom": -0.424, "structure_is_by_analogy": true}, {"formula": "Tl2S", "space_group": "P3", "share_of_atoms": 0.25, "formation_energy_eV_per_atom": -0.418, "structure_is_from": "the Materials Project"}, {"formula": "Hg", "share_of_atoms": 0.25}], "energy_above_that_mixture_meV_per_atom": 48}, "structure": {"cell": {"a": 7.995, "b": 13.829, "c": 6.989, "beta": 112.36}, "sites": [["Hg", "2a", 0, 0, 0], ["Hg", "4g", 0, 0.3259, 0], ["Tl", "4i", 0.254, 0, 0.7316], ["Tl", "8j", 0.2357, 0.3383, 0.7229], ["Se", "4h", 0, 0.1648, 0.5], ["S", "2d", 0, 0.5, 0.5]], "relaxed_in": "r²SCAN+rVV10", "before_relaxation": {"source": "a calculated one from the Alexandria database", "space_group": "C2/m", "cell": {"a": 7.706, "b": 13.333, "c": 8.381, "beta": 107.74}, "sites": [["Hg", "2a", 0, 0, 0], ["Hg", "4g", 0, 0.3264, 0], ["Tl", "4i", 0.2461, 0, 0.7053], ["Tl", "8j", 0.2281, 0.3385, 0.7019], ["Se", "4h", 0, 0.1655, 0.5], ["S", "2d", 0, 0.5, 0.5]]}}, "notes_on_the_results": {"notes": ["The crystal's relaxation moved far from the starting structure.", "Through its 2 Se and 1 S, each Tl shares edges with 3 Tl, and corners with 9 Tl (Tl–S/Se–Tl 98 to 180°). That count leaves out Hg.", "The formation energy is relative to solid Hg, hcp Tl, trigonal Se and orthorhombic S₈.", "No moments survive from a start with parallel spins.", "It has no gap, as the valence and conduction bands overlap, by at least 0.43 eV.", "With spin–orbit coupling it has no gap, as the valence and conduction bands overlap by at least 0.60 eV. Without it there is none, as they overlap by at least 0.43 eV. The two overlaps come from different k-points, so a change in them needn't all be the coupling's."], "on_the_method": {"known_error": "On compounds with a large volume per atom in our tests, it missed measured formation enthalpies by 0.06 eV per atom and volumes by 1.7% on average. Its competing phases and elements may have used any of our builds. Put on one zero, their energies agreed within 0.13 meV per atom in nine of ten, but about one magnetic run in fifty ended in another state."}}, "run_times": {"relaxation_and_ground_state": ["The learned potential PET-MAD, first guess at the structure, which DFT may not use (12 atoms): 11 s on 4 vCPUs (AMD EPYC).", "Our DFT code, r²SCAN+rVV10 single point (12 atoms, 3×3×3 k-mesh, spin-polarised): 31 s on 4 vCPUs (Intel Xeon).", "Our DFT code, r²SCAN+rVV10 single point, 2 runs (12 atoms, 105 k-points, light settings): 8 s (spin-polarised) and 14 s on 16 vCPUs.", "Our DFT code, r²SCAN+rVV10 relaxation, 3 runs (12 atoms): from 34 s (96 k-points, 12 steps) to 58 s (270 k-points, 5 steps) on 16 vCPUs (Intel Xeon), summing to 2.1 min.", "Our DFT code, r²SCAN+rVV10 single point with band energies, 2 runs (12 atoms, 135 k-points): 22 s (bands at 40 k-points) and 36 s (bands at 211 k-points) on 16 vCPUs (Intel Xeon).", "Our DFT code, r²SCAN+rVV10 single point with density of states (12 atoms, 75 k-points, 600-point k-mesh for the density of states): 29 s on 16 vCPUs (Intel Xeon).", "Our DFT code, r²SCAN+rVV10+SOC single point with density of states (12 atoms, 75 k-points, 600-point k-mesh for the density of states): 63 s on 16 vCPUs (Intel Xeon).", "Our DFT code, r²SCAN+rVV10+SOC single point with band energies (12 atoms, 75 k-points, bands at 11 k-points): 37 s on 16 vCPUs (Intel Xeon).", "Together these used 92 vCPU-minutes."]}}